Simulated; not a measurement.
{"formula": "CrTi2F9", "space_group": "C2", "property": "surface energy and band edges", "of": {"face": "(2 0 -1)", "termination": "half a plane of F, with CrTi2F6 at 2.00 Å beneath it as cut"}, "method": {"name": "r²SCAN+U (U = 1 eV on Cr and 1.4 eV on Ti) on a slab", "program": "dft"}, "notes": ["The cut leaves half of one plane on each side, and a face that ends in a whole plane can have very different values.", "The cut breaks 4.4 Cr–F (1.90 Å) and 2.2 Ti–F (1.97 Å) bonds per nm², for the two new faces together.", "In the slab, the orbitals that have a U started from the crystal's own filling. The free atoms were slightly shaken. The outer ions' other fillings weren't searched, and one may lie lower.", "The slab is bare and stoichiometric. A learned potential (PET-OMat) chose its cut and starting positions, from which r²SCAN+U relaxed it, with its middle held.", "The remaining notes are on the crystal's structure and ground state.", "In our tests on five chlorides and bromides, the gap in r²SCAN with a U was up to 1.5 eV too narrow. We have tested no fluoride, whose gap may be several eV too narrow.", "r²SCAN+U can choose the wrong magnetic order, or give one to a crystal that really has none.", "With a U, an order of the d orbitals can distort a crystal far more than it really does."], "caution": "Some of these results are doubtful; see the notes after them.", "structure": {"cell": {"a": 9.56, "b": 5.506, "c": 6.759, "beta": 90.37}, "sites": [["Cr", "2a", 0, 0, 0], ["Ti", "4c", 0.1666, 0.5024, 0.3289], ["F", "2b", 0, 0.5088, 0.5], ["F", "4c", 0.0829, 0.2409, 0.1624], ["F", "4c", 0.0842, 0.7491, 0.1613], ["F", "4c", 0.1611, 0.997, 0.8375], ["F", "4c", 0.2499, 0.2683, 0.502]], "relaxed_in": "r²SCAN+U (U = 1 eV on Cr and 1.4 eV on Ti)", "starting_structure": "a calculated one, made by putting other elements into a structure from the Materials Project or the Crystallography Open Database and relaxing it with the learned potential PET-OMat", "slab": {"atoms": 72, "thickness_A": 11.7, "surface_cell": {"a": 5.51, "b": 16.51, "gamma": 90.0}}}, "values": {"surface_energy_J_per_m2": null, "ionisation_energy_eV": null, "electron_affinity_eV": null}, "ground_state": {"method": "r²SCAN+U", "program": "dft", "energy_above_hull_meV_per_atom": 13, "magnetic_order": "ferrimagnetic"}, "notes_on_the_results": {"notes": ["The slab, or the cell that it's set against, may not have kept the crystal's state of spins and orbitals. So its figures are unreliable, and none is given as a value.", "The remaining notes are on the crystal's structure and ground state.", "The crystal's relaxation began in space group P-3m1 with 12 atoms in the primitive cell, and didn't keep that symmetry."], "on_the_method": {"known_error": "None applies, since it gives no value."}}, "run_times": {"this_property": ["The learned potential PET-OMat, first guess at the structure, which DFT may not use (12 atoms): 11 s on 4 vCPUs (AMD EPYC).", "The learned potential PET-OMat, screening and relaxations of candidate slabs, 3 runs (at most 96 atoms): from 2.3 min (1 face) to 10 min (13 faces) on 16 vCPUs, summing to 15 min.", "r²SCAN+U relaxation in a fixed cell, 5 runs (spin-polarised): from 29 s (12 atoms, 72 k-points, 6 steps) to 87 min (72 atoms, 21 k-points, cell with vacuum, 19 steps) on 16 vCPUs (Intel Xeon), summing to 1.8 h.", "r²SCAN+U single point, 2 runs (12 atoms, spin-polarised): 48 s (72 k-points) and 60 s (84 k-points) on 4 vCPUs (Intel Xeon).", "r²SCAN+U single point, 8 runs (spin-polarised): from 23 s (24 atoms, 56 k-points) to 23 min (60 atoms, 70 k-points, cell with vacuum) on 16 vCPUs (Intel Xeon), summing to 51 min.", "r²SCAN+U single point with band energies (12 atoms, 36 k-points, bands at 1 k-point, spin-polarised): 25 s on 4 vCPUs (Intel Xeon).", "HSE06 single point with band energies (12 atoms, 36 k-points, bands at 2 k-points, spin-polarised): 34 s on 16 vCPUs (AMD EPYC).", "Together these used 46 vCPU-hours.", "These runs were for 3 cuts of its faces together."]}}